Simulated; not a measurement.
{"formula": "KCu3Te2", "space_group": "C2/m", "property": "point defect", "of": {"defect": "Eu on Cu's site", "site": ["Cu", "4i", 0.0863, 0, 0.4147]}, "method": {"name": "r²SCAN supercell at one k-point, searched from several starting structures in PBEsol, corrected for its size, and set against HSE06's band edges", "program": "VASP 6.6.1, with our DFT code for the band edges and the permittivity, and pydefect 0.10.1 for the correction", "known_error": "Levels of a 4f shell weren't checked against measurement, but in r²SCAN Eu's lay 1.1 and 2.9 eV nearer the valence band, in two crystals, than an empirical model of spectra puts them; formation energies were 0.5 eV off for Schottky and Frenkel pairs, nearly all in halides, and a like calculation of neutral oxygen vacancies was 0.8 eV off."}, "notes": ["The band edges are HSE06's, by our DFT code, 1.4 eV apart. Aligned by the mean electrostatic potential, HSE06's valence-band top lies 0.41 eV below r²SCAN's, and its conduction-band bottom 0.07 eV above r²SCAN's, whose gap is 0.88 eV with the supercell's settings. These values leave out spin–orbit coupling, which narrows the ground state's gap by 0.06 eV. Unless it is said below, a deep level stays put while those edges move, so its depth changes by that edge's shift.", "Each charge's spin was set by Hund's rule. Only the nearest neighbours are listed, so longer bonds may be left out.", "The remaining notes are on the crystal's structure and ground state.", "r²SCAN puts Cu's and Ag's filled d levels too high, so such a compound's gap is typically 0.6 to 1.1 eV too narrow, and can close."], "caution": "Some of these results are doubtful; see the notes after them.", "values": {"stable_charges": null, "transition_levels": null, "formation_energy_with_fermi_level_at_valence_band_top_eV": null, "formation_energy_with_fermi_level_in_mid_gap_eV": null}, "structure": {"cell": {"a": 16.455, "b": 4.233, "c": 8.694, "beta": 111.02}, "sites": [["K", "4i", 0.1312, 0, 0.0438], ["Cu", "4i", 0.0863, 0, 0.4147], ["Cu", "4i", 0.3004, 0, 0.5227], ["Cu", "4i", 0.4173, 0, 0.4094], ["Te", "4i", 0.2034, 0, 0.6993], ["Te", "4i", 0.4782, 0, 0.7513]], "relaxed_in": "r²SCAN", "starting_structure": "a measured one from the Crystallography Open Database"}, "ground_state": {"method": "r²SCAN", "program": "our DFT code", "energy_above_hull_meV_per_atom": 20, "magnetic_order": "none"}, "notes_on_the_results": {"notes": ["Charges from +2 to −2 were calculated, in a supercell of 48 atoms whose images lie 9.8 Å apart. There, at one mean-value k-point, away from Γ, VASP relaxed 20 defect structures with PBEsol, and then, with r²SCAN, the best at each charge that the defect held. A relaxation stops, often at its first step in the second functional, once it is predicted to gain under 4 meV more in the first or 8 meV in the second, and that gain is counted. One that runs out of steps may have up to 50 meV left. The size correction (after Kumagai and Oba) uses a static permittivity taken as 10 to 20 by axis. In our DFT code's perturbation theory with r²SCAN a polar vibration is too near zero in frequency to fix the permittivity, and that vibration is taken as real and very soft. Of three sites it is on the one that is lowest at a charge of +2, by 0.09 and 0.86 eV in PBEsol. Its other charges were started only there, and on another site its levels may differ.", "The defect's levels aren't settled, since at a charge of 0 and −1 the whole cell rearranged. Started from the same rearrangement, the perfect supercell gains nothing that matters in PBEsol, so the rearrangement is the defect's own, and reaches too far for this cell.", "The study goes on without counting those runs of the defect, so none of the numbers below is settled. That leaves no calculated state at a charge of 0 and −1, though one there may be stable. It may lie far lower, so any formation energy below may be far too high, and any charge beyond those that were calculated is a guess. As the Fermi level rises through the gap, the defect's charge goes from +1 to 0. (+1/0) isn't settled: at a charge of 0, a state that holds its electron may be missing. It isn't known whether the defect can turn negative.", "At a charge of +1, with seven unpaired electrons and 99% of the atoms' spin on one Eu, it has 7 Cu at 2.97 to 3.56 Å and 6 Te at 3.06 to 3.39 Å, where Cu had 3 Te at 2.53 to 2.57 Å and 4 Cu at 2.62 to 2.74 Å, and lies 1.5 Å off the site, and one Cu atom has moved 1.2 Å away from the defect's site.", "Formation energy, not settled: 1.87 eV with the Fermi level in mid-gap (1.19 eV at the valence-band top and 2.53 eV or less at the conduction-band bottom), under the conditions of growth that favour the defect most, with chemical potentials, counted from the elements at 0 K, of −3.64 eV for Eu and 0.00 eV for Cu, in equilibrium with elemental Cu, solid KCu₂Te₂ (structure by analogy), solid K₃Cu₄Te₄ (structure by analogy) and solid KEu₃Te₄ (structure by analogy). These energies put the crystal 20 meV per atom above its competing phases of other formulas, which is within the functional's error, so it is taken as level with them, which narrows the chemical potentials' range or fixes them.", "At a charge of 0, −1 and −2 at least one starting structure didn't settle, or rearranged the whole cell, and is left out. Where Eu has a partly filled d or f shell, its levels are less sure, since r²SCAN misplaces such a shell. Spin–orbit coupling is left out, though it is strong in the f shell of Eu.", "These further numbers aren't settled. States at a charge of 0 and −1 aren't counted, since the whole cell rearranged. If they are counted, then by r²SCAN's own states, at +2, +1, 0 and −1, (+1/0) lies 0.67 eV above the valence-band top, and (0/−1) lies 0.59 eV below the conduction-band bottom. In PBEsol the perfect supercell rearranges too, and falls by 0.26 eV, so a rearranged cell's energy may include a gain that isn't the defect's. The formation energy in mid-gap is then 1.86 eV, under the conditions of growth that favour the defect most.", "The test by which the rearrangement is called the defect's own counts from a perfect supercell that had already rearranged with no defect. By PBEsol, that cell's atoms had moved by 0.28 Å in the root mean square, and it had fallen by 0.26 eV (5 meV per atom). So at the search's rough settings the crystal itself isn't stable, and the rearrangement may not be the defect's own."]}, "run_times": {"this_property": ["Our DFT code, r²SCAN single point (12 atoms, 36 k-points): 8 s on 4 vCPUs (Intel Xeon 6975P-C).", "Our DFT code, HSE06 single point with band energies (12 atoms, 60 k-points, bands at 3 k-points): 1.7 min on 16 vCPUs (AMD EPYC 9R45).", "Our DFT code, HSE06 single point (12 atoms, 60 k-points): 71 s on 16 vCPUs (AMD EPYC 9R45).", "Our DFT code, r²SCAN single point with band energies (12 atoms, 80 k-points, bands at 4 k-points): 5 s on 16 vCPUs (Intel Xeon).", "Our DFT code, r²SCAN DFPT Γ-point phonons, permittivity and Born charges with their ground state (12 atoms, 96 k-points, further k-points of its own for the field's response): 2.1 min on 16 vCPUs (Intel Xeon).", "pydefect, finite-size charge corrections, 18 runs: 2 to 3 s each on 4 vCPUs, summing to 43 s.", "Its runs, timed or not, include those on the perfect crystal, and any on an element, but not those behind its hull of competing phases."]}}